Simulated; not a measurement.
{"formula": "RbTlBeCl4", "space_group": "P2_1/m", "property": "Bader charges", "method": {"name": "r²SCAN+rVV10, with Bader's analysis of the density", "program": "our DFT code", "known_error": "In our tests on over 100 crystals, our DFT code's and VASP's mean charges of an element differed by 0.01 e in the median, and by about 0.3 e at most, in perchlorates, where our DFT code's match a calculation with all the electrons."}, "notes": ["A Bader charge is not an oxidation state: in a salt it's usually smaller, and in an alloy it also counts how the atoms share the space.", "Our own script averages the atoms' charges, and gives any maximum of the density on a bond between two like atoms of a non-metal or metalloid to those atoms.", "The values leave out spin–orbit coupling.", "The remaining notes are on the crystal's structure and ground state.", "Without spin–orbit coupling, the gap in r²SCAN+rVV10 of a halide of Tl or Pb is typically about 10% too narrow.", "With spin–orbit coupling a gap in r²SCAN+rVV10 is usually too narrow, so it needn't be nearer the real one than the gap without."], "values": {"mean_charges_e": {"Rb": 0.86, "Tl": 0.78, "Be": 1.72, "Cl": -0.84}, "mean_basin_volumes_Å3": {"Rb": 25.9, "Tl": 32.6, "Be": 1.8, "Cl": 31.7}}, "structure": {"cell": {"a": 6.545, "b": 6.73, "c": 8.993, "beta": 109.06}, "sites": [["Rb", "2e", 0.2051, 0.25, 0.0296], ["Tl", "2e", 0.3192, 0.25, 0.5887], ["Be", "2e", 0.8256, 0.25, 0.2323], ["Cl", "2e", 0.6059, 0.25, 0.3463], ["Cl", "2e", 0.6806, 0.25, -0.008], ["Cl", "4f", -0.0197, 0.5083, 0.7069]], "relaxed_in": "r²SCAN+rVV10", "starting_structure": "a calculated one from the Alexandria database"}, "ground_state": {"method": "r²SCAN+rVV10", "program": "our DFT code", "energy_above_hull_meV_per_atom": 11, "magnetic_order": "none"}, "run_times": {"this_property": ["Our DFT code, r²SCAN+rVV10 single point with Bader charges (14 atoms, 96 k-points): 8 s on 16 vCPUs (AMD EPYC)."]}}